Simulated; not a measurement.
{"formula": "CrCmO4", "space_group": "I4_122", "property": "effective masses", "method": {"name": "r²SCAN+U without spin–orbit coupling or phonons, as the bare bands' conductivity masses, averaged over each edge's carriers at 300 K", "program": "The DFT code and BoltzTraP2 26.3.1"}, "notes": ["A carrier's mass is the harmonic mean over directions.", "The distance to the next band is the least at one k-point, among the states within 0.1 eV of the edge.", "A density-of-states mass is that of one band with both spins which would hold as many carriers.", "The moments are held in their order, which a real crystal may have lost at 300 K. Another order, even of nearly the same energy, can halve or double a heavy mass.", "These masses can depend strongly on the U, and with the same U two codes differed by a quarter in one of our tests. Real carriers in such a crystal may hop as small polarons, which are left out.", "In reality an actinide's 5f bands are much changed by spin–orbit coupling and by correlation, which are left out, so the figures for any edge that is made of them are only a rough guide.", "Coordinates of k are in the reciprocal axes of the conventional cell.", "The remaining notes are on the crystal's structure and ground state.", "Nearly all the compounds of Cm from which the hull is built are copies of like elements' compounds, so a missing competing phase is likelier than usual.", "In our tests on oxides, the gap in r²SCAN with a U missed measured ones by 0.5 eV on average, and was about as often too wide as too narrow.", "r²SCAN+U can choose the wrong magnetic order, or give one to a crystal that really has none.", "With a U, an order of the d orbitals can distort a crystal far more than it really does."], "caution": "Some of these results are doubtful; see the notes after them.", "structure": {"cell": {"a": 7.269, "c": 6.382}, "sites": [["Cr", "4a", 0, 0, 0], ["Cm", "4b", 0, 0, 0.5], ["O", "16g", 0.0047, 0.6805, 0.4194]], "relaxed_in": "r²SCAN+U (U = 1 eV on Cr)", "starting_structure": "a guess, made by putting other elements into another crystal's structure, with its cell estimated from like compounds, by learned potentials and a fit to DFT's volumes"}, "values": {"electron_mass_mₑ": 3.0, "electron_masses_by_direction_mₑ": {"in the ab plane": 3.5, "along c": 2.4}, "electron_density_of_states_mass_mₑ": 5.6, "effective_density_of_conduction_states_at_300_K_per_cm3": 3.3e+20, "conduction_bottom_at": "near k = (0.33, 0.33, 0)", "distance_to_the_next_conduction_band_of_its_spin_eV": 0.1, "distance_to_the_conduction_bottom_of_the_other_spin_eV": 0.75, "hole_mass_mₑ": 4.4, "hole_masses_by_direction_mₑ": {"in the ab plane": 13, "along c": 1.9}, "hole_density_of_states_mass_mₑ": 8.2, "effective_density_of_valence_states_at_300_K_per_cm3": 5.8e+20, "valence_top_at": "zone-boundary point k = (0.5, 0.5, 0.5)", "distance_to_the_next_valence_band_of_its_spin_eV": 0.0, "distance_to_the_valence_top_of_the_other_spin_eV": 2.24}, "ground_state": {"method": "r²SCAN+U", "program": "dft", "energy_above_hull_meV_per_atom": 0, "magnetic_order": "ferromagnetic"}, "notes_on_the_results": {"notes": ["Two bands of one spin meet at the valence top, to within 5 meV.", "HSE06 puts the conduction bottom at Γ, so the electrons' masses may differ from these.", "The gap of these bands, 0.36 eV, is well under HSE06's, 1.96, so their edges may be other states than the real ones, or have other shapes.", "The real crystal may be a metal, without these band edges.", "The remaining notes are on the crystal's structure and ground state.", "The crystal's structure is within 0.1 Å of space group I4_1/amd.", "The crystal's relaxation began in space group I4_1/amd with 12 atoms in the primitive cell, and didn't keep that symmetry."], "on_the_method": {"known_error": "We have no test on magnets or on bands as narrow as its electrons' and holes', whose masses depend strongly on the functional and the U, and whose real carriers often hop as small polarons."}}, "run_times": {"this_property": ["r²SCAN+U single point with band energies, 5 runs (12 atoms, 256 k-points, spin-polarised): from 44 s (bands at 40 k-points) to 1.9 min (bands at 320 k-points) on 16 vCPUs (Intel Xeon), summing to 7.0 min.", "r²SCAN+U single point with band energies (12 atoms, 256 k-points, bands at 2 k-points, spin-polarised): 1.9 min on 4 vCPUs (Intel Xeon).", "BoltzTraP2, band interpolation and Boltzmann transport (12 atoms, 4 bands, 449 irreducible k-points): 9 s on 4 vCPUs (AMD EPYC).", "Together these used 2.0 vCPU-hours."]}}